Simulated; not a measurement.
{"formula": "NaTcH2Cl8", "space_group": "C2/m", "property": "band gap", "method": {"name": "HSE06, without phonons or spin–orbit coupling", "program": "dft", "known_error": "In our one test on a magnet of a 4d or 5d metal HSE06's gap was about 2 eV wider than the measured one, and in 44 magnetic insulators of 3d metals it missed by 0.7 eV on average."}, "notes": ["Coordinates of k are in the reciprocal axes of the conventional cell.", "The remaining notes are on the crystal's structure and ground state.", "Without a U, r²SCAN+rVV10 can turn an insulating oxide or halide with moments into a metal.", "r²SCAN+rVV10 can give a metal moments that are too large, or that the real one lacks, and can choose the wrong order."], "caution": "The crystal's structure or ground state is in some doubt; see the notes after the results.", "values": {"band_gap_eV": 0.59, "gap_type": "direct", "valence_top_at": "zone-boundary point k = (0, 0, 0.5)", "conduction_bottom_at": "zone-boundary point k = (0, 0, 0.5)", "least_direct_gap_eV": 0.59}, "structure": {"cell": {"a": 9.655, "b": 7.179, "c": 7.694, "beta": 92.55}, "sites": [["Na", "2a", 0, 0, 0], ["Tc", "2c", 0, 0, 0.5], ["H", "4i", 0.2837, 0, 0.8122], ["Cl", "4i", 0.2388, 0, 0.5071], ["Cl", "4i", 0.2904, 0, 0.9812], ["Cl", "8j", 0.0038, 0.2315, 0.7124]], "relaxed_in": "r²SCAN+rVV10", "starting_structure": "a calculated one from the Alexandria database"}, "ground_state": {"method": "r²SCAN+rVV10", "program": "dft", "energy_above_hull_meV_per_atom": 34, "band_gap_eV": 0.0, "magnetic_order": "ferromagnetic", "kind_of_order_is_decided_in_this_method": false}, "notes_on_the_results": {"notes": ["Both edges belong to the majority spin.", "The structure was relaxed as a metal's, since r²SCAN+rVV10 leaves it no gap.", "The remaining notes are on the crystal's structure and ground state.", "The crystal's relaxation began in space group P-1 with 12 atoms in the primitive cell, and ended within 0.03 Å of the higher symmetry of space group C2/m.", "The magnetic order is undecided, since the lowest states are too close to rank with confidence."]}, "run_times": {"this_property": ["HSE06 single point with band energies, 3 runs (12 atoms, 60 k-points, spin-polarised): from 72 s to 2.8 min (both of those: bands at 17 k-points) on 16 vCPUs (Intel Xeon), summing to 5.5 min.", "PBEsol+U single point, 6 runs (12 atoms, 8 k-points, spin-polarised): 5 to 15 s each on 4 vCPUs (Intel Xeon), summing to 59 s.", "PBEsol+U search for the lowest filling of the orbitals (12 atoms, 8 k-points, spin-polarised, light settings): 33 s on 4 vCPUs (Intel Xeon).", "Together these used 95 vCPU-minutes."]}}